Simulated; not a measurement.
{"formula": "La8NTe3S3", "space_group": "R-3m", "property": "relaxed structure and formation energy", "method": {"name": "r²SCAN+rVV10", "program": "dft"}, "notes": ["A learned potential took the relaxation's first steps, and DFT finished it. No distortion of lower symmetry was looked for, except any that an order of spins or orbitals brings, so the crystal may be unstable against one.", "The values with spin–orbit coupling rest on a further run, with no atom moved and the spins started along c. All the others leave it out.", "The hull is built from a list of measured and predicted phases of these elements, in the same method. Most of those were relaxed by a learned potential and then loosely by DFT, which in a few left the potential's cell as it was.", "The states at the Fermi level are averaged over about 0.1 eV.", "A label such as La1 counts that element's sites, in the structure's order.", "Our list of phases has no other structure of this formula, so none was compared."], "caution": "Some of these results are doubtful; see the notes after them.", "values": {"formation_energy_eV_per_atom": -1.87, "energy_above_hull_meV_per_atom": 78, "cohesive_energy_eV_per_atom": 5.56, "band_gap_eV": 0.0, "states_at_fermi_level_per_eV_per_atom": 0.33, "unenhanced_sommerfeld_coefficient_mJ_per_K2_per_mol_of_atoms": 0.78, "density_g_per_cm3": 5.89, "volume_Å3_per_atom": 30.15, "magnetic_order": "ferromagnetic", "kind_of_order_is_decided_in_this_method": false, "net_moment_μB_per_formula_unit": 0.85, "formation_energy_with_spin_orbit_eV_per_atom": -1.868, "band_gap_with_spin_orbit_eV": 0.0, "states_at_fermi_level_with_spin_orbit_per_eV_per_atom": 0.33, "dimensions_of_bonding": 3, "is_polar": false, "nearest_neighbours_Å": {"La–N": 2.63, "La–S": 2.88, "La–Te": 3.22}, "neighbours": {"La1": "3 S at 2.88 Å, 3 Te at 3.23 Å and 3 La at 3.99 Å [LaS₃Te₃ octahedron, angles 82 to 94°]", "La2": "1 N at 2.63 Å, 2 S at 2.93 Å, 2 Te at 3.22 Å and 5 La (2 at 3.62, 2 at 3.82 and 1 at 3.99 Å)", "N": "6 La at 2.63 Å", "Te": "6 La (4 at 3.22 and 2 at 3.23 Å)", "S": "6 La (2 at 2.88 and 4 at 2.93 Å)"}, "lowest_mixture_of_other_formulas": [{"formula": "LaS", "space_group": "Fm-3m", "share_of_atoms": 0.4, "formation_energy_eV_per_atom": -2.466, "structure_is_from": "the Materials Project"}, {"formula": "La2NTe", "space_group": "P4/nmm", "share_of_atoms": 0.267, "formation_energy_eV_per_atom": -1.756, "structure_is_by_analogy": true}, {"formula": "La2Te", "space_group": "I4/mmm", "share_of_atoms": 0.2, "formation_energy_eV_per_atom": -1.236, "structure_is_from": "Alexandria"}, {"formula": "LaTe", "space_group": "Fm-3m", "share_of_atoms": 0.133, "formation_energy_eV_per_atom": -1.842, "structure_is_from": "the Materials Project"}], "energy_above_that_mixture_meV_per_atom": 78}, "structure": {"cell": {"a": 8.444, "c": 21.967}, "sites": [["La", "6c", 0, 0, 0.2633], ["La", "18h", 0.1509, 0.8491, 0.0652], ["N", "3a", 0, 0, 0], ["Te", "9d", 0.5, 0, 0.5], ["S", "9e", 0.5, 0, 0]], "relaxed_in": "r²SCAN+rVV10", "before_relaxation": {"source": "a calculated one from the Alexandria database", "space_group": "R-3m", "cell": {"a": 8.458, "c": 22.082}, "sites": [["La", "6c", 0, 0, 0.2634], ["La", "18h", 0.1505, 0.8495, 0.0651], ["N", "3a", 0, 0, 0], ["Te", "9d", 0.5, 0, 0.5], ["S", "9e", 0.5, 0, 0]]}}, "notes_on_the_results": {"notes": ["Through its 3 Te and 3 S, La1 shares edges with 12 La, and corners with 6 La (La–S/Te–La 180°). Through its 1 N, 2 Te and 2 S, La2 shares edges with 8 La, and corners with 9 La (La–S/Te/N–La 104 to 180°).", "The formation energy is relative to double hcp La, N₂ molecules, trigonal Te and orthorhombic S₈.", "The magnetic order is undecided, since a rougher run with opposed spins, which are slight within the atomic spheres, ended near or below parallel spins and wasn't followed up. DFT often gives a metal weak moments that the real one lacks, so this one's may not be real."], "on_the_method": {"known_error": "On compounds with a large volume per atom in our tests, it missed measured formation enthalpies by 0.06 eV per atom and volumes by 1.7% on average. Its competing phases and elements may have used any of our builds. Put on one zero, their energies agreed within 0.13 meV per atom in nine of ten, but about one magnetic run in fifty ended in another state."}}, "run_times": {"relaxation_and_ground_state": ["The learned potential PET-MAD, first guess at the structure, which DFT may not use (15 atoms): 18 s on 4 vCPUs (AMD EPYC).", "r²SCAN+rVV10 single point, 2 runs (15 atoms): 14 s (108 k-points, light settings) and 22 s (25 k-points, spin-polarised) on 4 vCPUs.", "r²SCAN+rVV10 single point, 10 runs: from 11 s to 64 s (both of those: 15 atoms, 108 k-points, spin-polarised, light settings) on 16 vCPUs, summing to 4.2 min.", "r²SCAN+rVV10 relaxation (15 atoms, 108 k-points, spin-polarised, 4 steps): 19 s on 16 vCPUs (AMD EPYC).", "r²SCAN+rVV10 single point with band energies (15 atoms, 6×6×6 k-mesh, bands at 65 k-points, spin-polarised): 59 s on 16 vCPUs (AMD EPYC).", "r²SCAN+rVV10 single point with density of states (15 atoms, 50 k-points, 400-point k-mesh for the density of states, spin-polarised): 29 s on 16 vCPUs (Intel Xeon).", "r²SCAN+rVV10+SOC single point with density of states (15 atoms, 50 k-points, 400-point k-mesh for the density of states): 2.9 min on 16 vCPUs (Intel Xeon).", "Together these used 2.4 vCPU-hours."]}}